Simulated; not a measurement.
{"formula": "Pd8In2P", "space_group": "Immm", "property": "optical response and colour of a metal", "method": {"name": "r²SCAN", "program": "dft", "known_error": "In our tests on 21 metals, its reflectance near 633 nm missed the measured one by 4 percentage points in the median, but by 19 to 28 in copper, TiN and AuAl₂, and in an earlier test by 38 in VN."}, "notes": ["The spectrum is that of independent particles, without local fields or spin–orbit coupling. The free electrons' damping isn't calculated, but taken as 0.1 eV. The transitions between bands are smeared by 0.1 eV, and their lifetimes, which would smooth peaks and dips, are left out.", "A reflectance is a flat surface's at normal incidence, and the colour is that of its mirror reflection in daylight. They and ε are means over polarisations. The film is free-standing and has that mean ε, and the sunlight is AM1.5G. The sphere is far smaller than the wavelength, and a value for a range is a mean over photon energy.", "The lowest plasmon is taken as the first energy at which ε₁ rises through zero with an ε₂ under 2, or under 5 if that zero is sharp."], "structure": {"cell": {"a": 4.519, "b": 5.68, "c": 13.602}, "sites": [["Pd", "4g", 0, 0.2435, 0], ["Pd", "4i", 0, 0, 0.1899], ["Pd", "8l", 0, 0.2447, 0.3711], ["In", "4j", 0.5, 0, 0.3152], ["P", "2b", 0, 0.5, 0.5]], "relaxed_in": "r²SCAN", "starting_structure": "a calculated one from the Alexandria database"}, "values": {"unscreened_plasma_energy_of_free_electrons_eV": 4.44, "least_unscreened_plasma_energy_over_polarisations_eV": 3.98, "polarisation_of_plasmon_and_onset": "along a", "lowest_plasmon_eV": null, "interband_onset_eV": null, "reflectance_percent": {"450 nm": 51, "550 nm": 58, "633 nm": 62, "650 nm": 62}, "permittivity_at_633_nm": {"ε1": -8.1, "ε2": 18}, "interband_ε2": {"0.5 eV": 79, "0.75 eV": 45, "1 eV": 34, "1.25 eV": 27, "1.5 eV": 24, "2 eV": 17, "3 eV": 10, "5 eV": 5.9}, "plasmonic_quality_−ε1/ε2_at_633_nm": 0.46, "colour_CIELAB": {"L*": 81, "a*": 0, "b*": 7, "C*": 7}, "sunlight_absorbed_by_an_opaque_piece_percent": 37, "daylight_through_a_10_nm_film_percent": 29, "width_of_hyperbolic_range_eV": 0.0, "absorption_of_a_small_sphere_in_water_um2_per_um3": {"400 to 700 nm": 21, "700 to 1350 nm": 5.1}, "mean_interband_ε2_from_800_to_2500_nm": 38}, "ground_state": {"method": "r²SCAN", "program": "dft", "energy_above_hull_meV_per_atom": 68, "magnetic_order": "none"}, "notes_on_the_results": {"notes": ["The free electrons' plasma energy is 4.44 eV (5.1 along a, 4.0 along b and 4.2 along c). The plasmon is given for light polarised along a, where the crystal conducts best. That polarisation's ε₁ first rises through zero at 4.21 eV, but with an ε₂ of 6.4 that is too damped to count as a plasmon. That polarisation has no plasmon up to 24 eV.", "For light polarised along a, the ε₂ of the transitions between bands is already over 1 at 0.3 eV, the lowest energy that is looked at, so no onset is given.", "At 633 nm, by axis, ε is −7.5 + 14i along a, −14 + 21i along b and −2.7 + 17i along c. Depending on the polarisation, it reflects 61% along a, 69% along b and 55% along c, a contrast of 15 points by the unrounded values.", "The absorption of a small sphere of it in water has no strong, clear peak between 0.5 and 5 eV, but rises to 72 μm² per μm³ by 5 eV. The sphere's plasmon needs ε₁ near −3.5 and a small ε₂.", "From 5.44 eV to 5.95 eV, ε₁ is negative for one polarisation and positive for another, and that is the widest of several such stretches. But to count as hyperbolic it has to be larger in size than ε₂ in both, and no such range is 0.05 eV wide. Within that stretch it comes nearest at 5.80 eV, where ε is 0.07 + 4.5i along a, 0.43 + 4.5i along b and −0.42 + 4.2i along c."]}, "run_times": {"this_property": ["r²SCAN single point with independent-particle optics (11 atoms, 320 k-points, 160-point k-mesh for the optics, 182 bands, k·p interpolation between the k-points): 4.3 min on 4 vCPUs (Intel Xeon)."]}}